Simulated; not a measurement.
{"material": "amorphous Al₅₀Si₅₀ oxynitride with 50% N", "nominal_atomic_percent": {"Al": 20.83, "N": 29.17, "O": 29.17, "Si": 20.83}, "how_its_cells_were_made": "The learned potential PET-MAD-S 1.6 cooled 6 melts of about 96 atoms (starting temperature 3800 to 4400 K) at 84 to 97 K/ps, with its pressure corrected to DFT's, to 45% of their starting temperature, and then to 300 K in a few ps. VASP, in r²SCAN+rVV10 without spin, then relaxed each glass's atoms and volume at 0 K. Springs kept the hot anions from pairing. So fast a quench leaves more disorder than a real glass has, and the composition may really crystallise or unmix.", "cells": 6, "density": {"method": "The volume that VASP's r²SCAN+rVV10 gave after the learned potential's quench.", "known_error": "It was 4% from the measured density (root mean square) in 45 oxide glasses and dense films.", "g_per_cm3": 2.98}, "thermal_conductivity": {"method": "Calculated by the harmonic theory of Allen and Feldman, in r²SCAN+rVV10 without spin, by our plane-wave PAW DFT code. That relaxed each cell's atoms again at its volume, to 0.003 eV/Å, and found its force constants by perturbation theory, at 500 eV and Γ. They were interpolated to 4×4×4 wavevectors, with the long-ranged forces of the Born charges. A mode's diffusivity sums its couplings to the others by the heat flux, and we gave that sum's delta function a Gaussian's standard deviation of 1.7 to 1.8 meV, which is four spacings of the lower half of the modes. The modes have Bose–Einstein statistics, and the structure is frozen at every temperature. Anharmonicity, the long free paths of sound waves, any electrons' heat and a film's interfaces are left out.", "known_error": "It usually reads low, and it failed its check on films. For about 55 bulk oxide glasses at room temperature, it gave a median 0.8 of the measured value, and 0.65 to 1.1 for eight in ten. About a quarter of those were measured as diffusivities, which we multiplied by our own heat capacities. For 19 oxide and nitride films the median was 0.8 too, but that range was 0.5 to 1.6, and it predicted the changes between one laboratory's films no better than assuming none. In–Zn and In–Ga–Zn oxides read 0.45 to 0.75, and no oxide of Hf or Zr could be checked. Other temperatures are nearly unchecked, and the cold values can be much lower still, as Si₃N₄'s was at 100 K.", "numerical_tests": "In tests on three to fourteen oxide cells each, other k-points, a higher cutoff or HSE06 moved the value at 300 K by under 2%. Twice the atoms moved Al₂O₃'s by 2%, and SiO₂'s by −1 ± 8%. VASP's force constants, with our own sum, agreed within 3% in two cells.", "cautions": ["Some of these results are doubtful; see the notes after them."], "at_300_k_w_per_m_k": 1.35, "its_standard_error_over_the_cells": 0.03, "by_cell_at_300_k_w_per_m_k": {"1": 1.44, "2": 1.33, "3": 1.3, "4": 1.42, "5": 1.35, "6": 1.27}, "thermal_diffusivity_at_300_k_mm2_per_s": 0.615, "by_temperature_w_per_m_k": {"100 K": 0.516, "150 K": 0.82, "200 K": 1.05, "250 K": 1.22, "300 K": 1.35, "400 K": 1.52, "500 K": 1.62, "600 K": 1.69}, "notes_on_the_results": {"cautions": ["In cells 1, 2, 3, 4 and 5, halving or doubling the Gaussian changes the value at 100 K by 10 to 14%."]}}, "minimum_thermal_conductivity": {"method": "Cahill and Pohl's formula, for comparison, with the speeds of sound from Voigt's averages of VASP's r²SCAN+rVV10 elastic constants. For those a learned potential proposed how the ions follow a strain.", "known_error": "For about 75 oxides and nitrides, the value at 300 K was a median 1.0 times the measured one, and 0.7 to 1.6 for eight in ten. Such cells' Young's moduli average about a fifth under the measured ones, so the speeds are probably a tenth low.", "longitudinal_and_transverse_speeds_km_per_s": [8.52, 4.83], "at_300_k_w_per_m_k": 1.5, "at_high_temperature_w_per_m_k": 2.0}, "thermodynamics": {"method": "Our harmonic sums over the same r²SCAN+rVV10 modes of our DFT code, at constant volume.", "known_error": "They weren't checked against measurements. They leave out anharmonicity, expansion, the glass transition and the configurational entropy.", "heat_capacity_j_per_g_k": {"100 K": 0.201, "150 K": 0.362, "200 K": 0.509, "250 K": 0.633, "300 K": 0.737, "400 K": 0.887, "500 K": 0.984, "600 K": 1.05}, "vibrational_entropy_at_300_k_j_per_k_and_mole_of_atoms": 11.9, "zero_point_energy_mev_per_atom": 101.0}, "vibrations": {"method": "Our sums over the same harmonic r²SCAN+rVV10 modes and Allen–Feldman diffusivities of our DFT code, with the cells pooled. A participation ratio is 1 where all atoms share a mode's energy equally.", "known_error": "They weren't checked against measurements. In four cells of various glasses, VASP's wavenumbers agreed within about 5 cm⁻¹ (root mean square). So small a cell describes the lowest band poorly, and overstates a localised mode's participation ratio.", "columns": ["per cent of the modes", "their mean diffusivity in mm²/s", "per cent of the conductivity at 300 K", "their mean participation ratio at Γ", "per cent of the infrared intensity at Γ, by the Born charges of every cell"], "by_wavenumber_per_cm": {"0 to 100": [1.8, 1.646, 8.0, 0.24, 0.2], "100 to 200": [9.2, 0.881, 21.0, 0.46, 1.2], "200 to 300": [13.3, 0.729, 23.5, 0.48, 2.8], "300 to 400": [13.7, 0.654, 19.5, 0.48, 5.2], "400 to 500": [11.4, 0.533, 11.5, 0.47, 7.4], "500 to 600": [10.1, 0.45, 7.2, 0.42, 8.4], "600 to 700": [9.9, 0.344, 4.4, 0.36, 13.1], "700 to 800": [8.0, 0.224, 1.8, 0.27, 15.5], "800 to 900": [8.0, 0.225, 1.4, 0.22, 19.5], "900 to 1000": [6.6, 0.231, 0.9, 0.17, 12.9], "1000 to 1100": [5.1, 0.244, 0.6, 0.13, 8.8], "1100 to 1200": [2.6, 0.186, 0.2, 0.06, 4.2], "1200 to 1300": [0.3, 0.064, 0.0, 0.03, 0.6]}}, "dielectric_response": {"method": "Perturbation theory in r²SCAN+rVV10 by our DFT code, on a shifted 2×2×2 mesh, with the ions' part from the harmonic modes at Γ. One soft mode can dominate that part in a cell, so these are medians over every cell.", "known_error": "These weren't themselves checked against measurements. In 356 oxide cells both constants were a median 2% above those of a method in VASP, whose static constant erred by about 25% against measured oxides. That one was 1.6 to 1.8 times too high for five of nine films with much La or Zr, and only 0.4 to 0.6 of the four highest measured constants, those of Nb₂O₅, SrTa₂O₆, LaLuO₃ and a bismuth borate.", "electronic_dielectric_constant": 3.38, "static_dielectric_constant": 8.67, "mean_born_charges_e": {"Al": 2.8, "N": -2.28, "O": -1.97, "Si": 3.16}}, "run_times": ["r²SCAN+rVV10 relaxation, perturbation theory with a field and Allen–Feldman sums in our DFT code, 6 runs (96 atoms): 276 to 340 s each on 16 vCPUs (AMD EPYC)."]}